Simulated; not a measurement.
{"formula": "Cd5TeSe4", "space_group": "P3m1", "property": "surface energy and band edges", "of": {"face": "(1 0 -1 1)", "terminations": ["Te (out of TeSe), with half a plane of Cd at 0.30 Å and Se at 0.75 Å beneath it as cut", "half a plane of Cd, with Se (out of TeSe) at 0.28 Å and Cd at 0.73 Å beneath it as cut"]}, "method": {"name": "r²SCAN+rVV10 on a slab", "program": "dft"}, "notes": ["The cut isn't flat, but goes round some atoms.", "The cut breaks 5.7 Cd–Se (2.66 Å) and 1.3 Cd–Te (2.77 Å) bonds per nm², for the two new faces together.", "The slab's two sides differ, so its energy and stress are their means, and any pair of numbers is in the order of the terminations.", "The slab is bare and stoichiometric. A learned potential (PET-OMat) chose its cut.", "The values leave out spin–orbit coupling.", "The remaining notes are on the crystal's structure and ground state.", "The ground state's band edges weren't searched for again with spin–orbit coupling, so its gap with that may be too wide. The ground state's two gaps alone don't show whether spin–orbit coupling has inverted the bands.", "With spin–orbit coupling a gap in r²SCAN+rVV10 is usually too narrow, unless the bands are inverted, so it needn't be nearer the real one than the gap without."], "caution": "Some of these results are doubtful; see the notes after them.", "structure": {"cell": {"a": 4.374, "c": 35.711}, "sites": [["Cd", "1a", 0, 0, 0], ["Cd", "1a", 0, 0, 0.1949], ["Cd", "1a", 0, 0, 0.3898], ["Cd", "1a", 0, 0, 0.5847], ["Cd", "1a", 0, 0, 0.7922], ["Cd", "1b", "1/3", "2/3", 0.0975], ["Cd", "1b", "1/3", "2/3", 0.2923], ["Cd", "1b", "1/3", "2/3", 0.4872], ["Cd", "1b", "1/3", "2/3", 0.6817], ["Cd", "1b", "1/3", "2/3", 0.8895], ["Te", "1a", 0, 0, 0.7133], ["Te", "1a", 0, 0, 0.921], ["Se", "1a", 0, 0, 0.1207], ["Se", "1a", 0, 0, 0.3155], ["Se", "1a", 0, 0, 0.5104], ["Se", "1b", "1/3", "2/3", 0.0233], ["Se", "1b", "1/3", "2/3", 0.2181], ["Se", "1b", "1/3", "2/3", 0.413], ["Se", "1b", "1/3", "2/3", 0.6078], ["Se", "1b", "1/3", "2/3", 0.8156]], "relaxed_in": "r²SCAN+rVV10", "starting_structure": "a calculated one from the Alexandria database", "slab": {"atoms": 200, "thickness_A": 18.8, "surface_cell": {"a": 8.75, "b": 35.98, "gamma": 86.5}}}, "values": {"mean_surface_energy_J_per_m2": null, "ionisation_energy_eV": null, "electron_affinity_eV": null}, "ground_state": {"method": "r²SCAN+rVV10", "program": "dft", "energy_above_hull_meV_per_atom": 12, "magnetic_order": "none"}, "notes_on_the_results": {"notes": ["As cut, the slab seems to have an electric field inside, from a polar cut or from charge that passes between its sides, and it wasn't relaxed. Another termination of this face needn't have one. Such a field tilts a slab's levels, and makes its energy depend on its thickness. So its figures are unreliable, and none is given as a value.", "The remaining notes are on the crystal's structure and ground state.", "In r²SCAN+rVV10, a gap as narrow as this crystal's is often half the real one, or less."], "on_the_method": {"known_error": "None applies, since it gives no value."}}, "run_times": {"this_property": ["The learned potential PET-OMat, first guess at the structure, which DFT may not use (20 atoms): 7 s on 4 vCPUs (Intel Xeon).", "The learned potential PET-OMat, screening and relaxations of candidate slabs, 4 runs (at most 128 atoms): from 46 s (1 face) to 9.7 min (15 faces) on 16 vCPUs, summing to 18 min.", "r²SCAN+rVV10 relaxation in a fixed cell (100 atoms, 3 k-points, cell with vacuum, 4 steps): 8 s on one H100 GPU.", "r²SCAN+rVV10 single point (100 atoms, 4 k-points, cell with vacuum): 8 s on one H100 GPU.", "r²SCAN+rVV10 single point, 2 runs (20 atoms): 69 s (64 k-points) and 2.1 min (63 k-points) on 4 vCPUs.", "r²SCAN+rVV10 single point (20 atoms, 468 k-points): 2.4 min on 16 vCPUs (AMD EPYC).", "r²SCAN+rVV10 relaxation in a fixed cell, 3 runs (cell with vacuum): from 5.0 min (100 atoms, 6 k-points, 6 steps) to 9.7 min (160 atoms, 3 k-points, 5 steps) on 16 vCPUs (Intel Xeon), summing to 20 min.", "r²SCAN+rVV10 single point, 16 runs: from 55 s (20 atoms, 63 k-points) to 11 min (100 atoms, 26 k-points, cell with vacuum) on 16 vCPUs, summing to 66 min.", "r²SCAN+rVV10 single point, 4 runs (200 atoms, cell with vacuum): from 5.3 min (4 k-points) to 18 min (14 k-points) on 32 vCPUs (Intel Xeon), summing to 45 min.", "r²SCAN+rVV10 single point with band energies, 2 runs (cell with vacuum): 12 min (100 atoms, 7 k-points, bands at 15 k-points) and 22 min (160 atoms, 4 k-points, bands at 11 k-points) on 16 vCPUs (Intel Xeon).", "r²SCAN+rVV10 single point with band energies, 2 runs (20 atoms, bands at 1 k-point): 37 s (36 k-points) and 45 s (49 k-points) on 4 vCPUs (Intel Xeon).", "HSE06 single point (20 atoms, 36 k-points): 2.1 min on 16 vCPUs (AMD EPYC).", "HSE06 single point (60 atoms, 4 k-points, cell with vacuum): 14 min on 16 vCPUs (Intel Xeon).", "Together these used 66 vCPU-hours and 16 s of an H100.", "These runs were for 6 cuts of its faces together."]}}